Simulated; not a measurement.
{"formula": "Cs2CdZn3F12", "space_group": "R-3m", "property": "electric field gradients and quadrupole couplings", "method": {"name": "r²SCAN", "program": "dft", "known_error": "In our tests on 74 crystals, none a known magnet or with a U, 83 quadrupole couplings lay typically 10% from the measured ones, but small ones can be far off, and in four salts with nearly degenerate d orbitals Fe's Mössbauer splittings were mostly 1.6 to 3 times too large."}, "notes": ["The gradients are for atoms at rest. Vzz is the tensor's principal value of largest size. A coupling is the size of eQVzz/h, for the isotope's tabulated quadrupole moment Q (Stone, IAEA, INDC(NDS)-0833, 2021). A site's number counts its element's sites in the structure's order.", "The gradients are those of the magnetic state, whose order, uneven filling of the orbitals or slight distortion can give a site a gradient or an asymmetry that the structure's symmetry forbids. Where it makes a site's atoms differ, the largest is given. An NQR line leaves out the hyperfine field of that order, which would split it.", "The remaining notes are on the crystal's structure and ground state.", "Without a U, r²SCAN can turn an insulating oxide or halide with moments into a metal.", "r²SCAN can give a metal moments that are too large, or that the real one lacks, and can choose the wrong order."], "caution": "Some of these results are doubtful; see the notes after them.", "values": {"sites": {"Cs": {"Vzz_1e21_V_per_m2": -0.46, "asymmetry": 0.0, "isotope": "133Cs", "quadrupole_coupling_size_MHz": 0.038, "highest_NQR_line_MHz": 0.008}, "Cd": {"Vzz_1e21_V_per_m2": 3.34, "asymmetry": 0.0}, "Zn": {"Vzz_1e21_V_per_m2": -0.6, "asymmetry": 0.09, "Vzz_axis": "at 64° to its shortest bond (to F)", "isotope": "67Zn", "quadrupole_coupling_size_MHz": 1.77, "highest_NQR_line_MHz": 0.529}, "F1": {"Vzz_1e21_V_per_m2": 15.1, "asymmetry": 0.19}, "F2": {"Vzz_1e21_V_per_m2": 12.4, "asymmetry": 0.32}}}, "structure": {"cell": {"a": 7.411, "c": 18.218}, "sites": [["Cs", "6c", 0, 0, 0.3842], ["Cd", "3a", 0, 0, 0], ["Zn", "9d", 0.5, 0, 0.5], ["F", "18h", 0.1287, 0.8713, 0.1778], ["F", "18h", 0.147, 0.853, 0.9386]], "relaxed_in": "r²SCAN", "starting_structure": "a calculated one from the Alexandria database"}, "ground_state": {"method": "r²SCAN", "program": "dft", "energy_above_hull_meV_per_atom": 10, "magnetic_order": "ferromagnetic"}, "notes_on_the_results": {"notes": ["At Zn, a coarser mesh of k-points changes the gradient by 7%.", "Among the atoms of Zn, Vzz lies along 3 different directions.", "At Cs, Cd, F1 and F2, a coarser mesh of k-points may change the gradient by up to a quarter, or by 0.04 × 10²¹ V/m² where it is small.", "The remaining notes are on the crystal's structure and ground state.", "The ground state's Fermi level lies about 0.6 eV below a gap of about 5.0 eV, with 2 holes between them for every 18 atoms."]}, "run_times": {"this_property": ["r²SCAN single point with electric field gradients, 2 runs (18 atoms, spin-polarised): 40 s (7×7×7 k-mesh) and 74 s (9×9×9 k-mesh) on 16 vCPUs (Intel Xeon)."]}}